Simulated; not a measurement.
{"formula": "HfTaMn4", "space_group": "P-6m2", "property": "Bader charges", "method": {"name": "r²SCAN, with Bader's analysis of the density", "program": "our DFT code", "known_error": "In our tests on over 100 crystals, our DFT code's and VASP's mean charges of an element differed by 0.01 e in the median, and by about 0.3 e at most, in perchlorates, where our DFT code's match a calculation with all the electrons."}, "notes": ["Sites are numbered by element in the order of the structure's list, and are given only where an element's atoms differ by 0.05 e or more.", "A Bader charge is not an oxidation state: in a salt it's usually smaller, and in an alloy it also counts how the atoms share the space.", "Our own script averages the atoms' charges, and gives any maximum of the density on a bond between two like atoms of a non-metal or metalloid to those atoms.", "Electrons between the atoms, as in an electride, count as an atom's unless the density has a maximum there.", "The values leave out spin–orbit coupling.", "The remaining notes are on the crystal's structure and ground state.", "A non-collinear magnetic order, of which none was calculated, may be lower.", "r²SCAN can give a metal moments that are too large, or that the real one lacks, and can choose the wrong order."], "caution": "The crystal's structure or ground state is in some doubt; see the notes after the results.", "values": {"mean_charges_e": {"Hf": 1.28, "Ta": 0.41, "Mn": -0.42}, "charges_of_unlike_sites_e": {"Mn1": -0.45, "Mn2": -0.46, "Mn3": -0.37}, "mean_basin_volumes_Å3": {"Hf": 14.6, "Ta": 17.8, "Mn": 14.4}}, "structure": {"cell": {"a": 5.065, "c": 8.105}, "sites": [["Hf", "2g", 0, 0, 0.1862], ["Ta", "2h", "1/3", "2/3", 0.3251], ["Mn", "2i", "2/3", "1/3", 0.2508], ["Mn", "3j", 0.4948, 0.5052, 0], ["Mn", "3k", 0.8369, 0.1631, 0.5]], "relaxed_in": "r²SCAN", "starting_structure": "a calculated one, made by putting other elements into a structure from the Materials Project or the Crystallography Open Database and relaxing it with the learned potential PET-OMat"}, "ground_state": {"method": "r²SCAN", "program": "our DFT code", "energy_above_hull_meV_per_atom": 2, "magnetic_order": "antiferromagnetic"}, "notes_on_the_results": {"notes": ["The remaining notes are on the crystal's structure and ground state.", "In its magnetic order, a distortion strains the crystal by up to 1.2% and shifts atoms by up to 0.06 Å, which is averaged out in the structure that is given."]}, "run_times": {"this_property": ["Our DFT code, r²SCAN single point with Bader charges (24 atoms, 240 k-points, spin-polarised): 2.4 min on 16 vCPUs (AMD EPYC)."]}}